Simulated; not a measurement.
{"property": "hyperfine couplings of a paramagnetic defect, as ESR and ENDOR would see them", "host": "β-Ga₂O₃", "formula": "Ga2O3", "defect": "S on a site of O next to a vacancy of O", "symbol": "S_O–v_O", "charge": 1, "spin_S": "1/2", "lies_on": "site 1 of O's 3 kinds (3 Ga at a mean 1.91 Å in the crystal) and site 1 of O's 3 kinds (3 Ga at a mean 1.91 Å in the crystal)", "method": "Every coupling is calculated by DFT, and not measured, in the plane-wave PAW program VASP 6.6.1 (a patched build), with the tensors as in Szász, Hornos, Marsman and Gali (Phys. Rev. B 88, 075202). Each is under its method's name: the screened hybrid HSE06; DD-PBE0, an unscreened hybrid with a share of 1/ε∞ = 0.265 of exact exchange (with ε∞ from r²SCAN in our DFT code); the meta-GGA r²SCAN; or the GGA PBEsol. With less exact exchange a trapped carrier tends to spread further. The cell has 170 sites, on r²SCAN's lattice from our DFT code, with one mean-value k-point, a cutoff of 405 eV and the PAW files Ga_d_GW, O and S_GW. The starting structure and the spin came from an earlier search over sites, shapes and spins, in r²SCAN and HSE06 in our DFT code. HSE06 relaxed it at that spin, aiming at forces under 0.05 eV/Å. Each method was then made self-consistent at that one structure and spin, from HSE06's orbitals. To show the one k-point's error, which is probably smaller in the hybrids, PBEsol was also run on a 2×2×2 Monkhorst–Pack mesh. The contact term includes VASP's perturbative term for the core's polarisation at O, which VASP finds with a GGA's potential in every method. It leaves out the frozen core's polarisation at Ga and S. The calculation is scalar-relativistic, with no spin–orbit coupling, and so has no g shift and no orbital term. It has no vibrations either. Nuclear spins, moments and abundances are from EasySpin's table, after Stone (IAEA INDC(NDS)-0658 and 0650).", "lab_check": "For nuclei other than transition-metal guests' own, the method passed its check against 73 measured couplings of 45 centres: HSE06's median error in a coupling's size was 7%, with 65 within 30%. DD-PBE0's was 7%, r²SCAN's 10% and PBEsol's 19%. HSE06's median error in 16 measured quadrupole couplings' sizes was 8%, and 58 of 71 centres had the point group of their source's model. Signs weren't checked, and many of the measured values were read from abstracts or from others' tables. Another 8 measured centres have no finished calculation.", "known_error": "In tests in HSE06 on a few centres, the largest coupling of the atom with the most spin changed by up to 7% in a cell twice as large (5 centres, in SiC, AlN, Si₃N₄ and HfO₂), by up to 3% with a higher cutoff and finer grids (9 centres), and by under 1% when relaxed further (10). In the first two of those tests, weaker couplings changed by up to 11% and 6%. All of those were at the Γ point. For five more centres in smaller cells of InGaZnO₄, In₂O₃ and ZnO, three of them at a mean-value point, the higher cutoff and finer grids changed none by over 4%. In narrower gaps the spin reaches further, and the errors are larger: for Se⁺ in Si, in PBEsol, 512 sites on a mesh changed the nearest Si's coupling by about 20%, and a weaker one by over a factor of two. Each PAW file was tested on a few small radicals or free ions, against all-electron X2C in PySCF in the same functional, with the coupling's operator by our own code. Each isotope below has VASP's error in a for the worst test with s-like spin, and for the worst with pure p or d spin, whose a comes from polarisation alone, where there was such a test. Those errors are percentages of the all-electron HSE06 value, and a positive one lies on the side away from zero. With p or d spin, much of r²SCAN's and PBEsol's difference from HSE06 in a is this error in the core's treatment, so b and the atoms' spins compare the functionals more fairly. The field gradients weren't tested in that way. Quadrupole couplings of B, Zn, Ga, Ge and In may be somewhat off. Searching 61 defects again, with three times the random moves, found a lower state at 7 of their 183 stable charges (4%).", "definitions": "Couplings are for H = S·A·I, with the state's whole spin S, and include the sign of the isotope's magnetic moment. The isotropic part a is the contact term. The axial part b is half of the dipolar principal value of largest size, so an axial tensor has a + 2b along its axis and a − b across it. At g = 2, 28.0 MHz splits a line by 1 mT. Vzz is the electric field gradient's principal value of largest size, and η is |Vxx − Vyy|/|Vzz|. In the methods other than HSE06, b and Vzz are from the principal values whose axes lie nearest to HSE06's. An atom's spin is the net spin, in electrons, of all the space that is nearer to it than to any other atom, so a vacancy's is shared among its neighbours. The parts by angular momentum are those within its PAW sphere, which misses much of a diffuse orbital and can take in some of a neighbour's. Places are in Å from the defect's middle. They and the axes are in the Cartesian frame of the primitive cell below. A small v is a vacancy.", "notes": ["In the search this charge was never the lowest, at any Fermi level in the gap, so it would be seen only out of equilibrium, as after light or irradiation."], "structure_in_HSE06": {"in_words": "One S lies 0.54 Å from a 3-fold site of O, with 4 Ga at 2.19 to 2.78 Å and 2 O at 2.79 to 2.84 Å. A 3-fold site of O is empty, 2.61 Å from the S.", "atoms_as_element_x_y_z_spin": ["S 0.95 0.71 -0.54 0.07", "Ga -1.33 -0.73 -1.21 0.40", "Ga -1.34 -2.35 1.81 0.11", "Ga 2.01 0.80 1.37 0.00", "Ga -1.37 0.97 1.90 0.06", "Ga 1.84 -0.84 -1.98 0.00", "Ga 1.81 2.41 -1.95 0.02", "O -1.50 -0.70 3.02 0.02"]}, "spin_on_all_atoms_by_element": {"HSE06": {"Ga": 0.61, "O": 0.32, "S": 0.07}, "DD-PBE0": {"Ga": 0.61, "O": 0.32, "S": 0.07}, "r²SCAN": {"Ga": 0.59, "O": 0.33, "S": 0.08}, "PBEsol": {"Ga": 0.55, "O": 0.37, "S": 0.08}, "PBEsol on the mesh": {"Ga": 0.56, "O": 0.37, "S": 0.08}}, "isotopes": {"³³S": {"I": "3/2", "γ/2π_MHz/T": 3.272, "Q_barn": -0.0678, "natural_abundance_percent": 0.76, "tests_on_radicals": {"with s-like spin": {"all_electron_a_in_HSE06_MHz": 230, "VASP's_error_percent": {"HSE06": 1, "r²SCAN": -3, "PBEsol": 3}}, "with pure p spin": {"all_electron_a_in_HSE06_MHz": 34.3, "VASP's_error_percent": {"HSE06": -1, "r²SCAN": -18, "PBEsol": 18}}, "VASP's_error_in_b_in_HSE06_percent": 0}}, "⁶⁹Ga": {"I": "3/2", "γ/2π_MHz/T": 10.248, "Q_barn": 0.171, "natural_abundance_percent": 60.108, "tests_on_radicals": {"with s-like spin": {"all_electron_a_in_HSE06_MHz": 1783, "VASP's_error_percent": {"HSE06": -1, "r²SCAN": -3, "PBEsol": 0}}, "with pure p spin": {"all_electron_a_in_HSE06_MHz": -310, "VASP's_error_percent": {"HSE06": 22, "r²SCAN": 31, "PBEsol": 5}}, "VASP's_error_in_b_in_HSE06_percent": -2}}, "¹⁷O": {"I": "5/2", "γ/2π_MHz/T": -5.774, "Q_barn": -0.0256, "natural_abundance_percent": 0.038, "tests_on_radicals": {"with s-like spin": {"all_electron_a_in_HSE06_MHz": -275, "VASP's_error_percent": {"HSE06": 3, "r²SCAN": 15, "PBEsol": 6}}, "with pure p spin": {"all_electron_a_in_HSE06_MHz": -58.8, "VASP's_error_percent": {"HSE06": 5, "r²SCAN": 69, "PBEsol": 19}}, "VASP's_error_in_b_in_HSE06_percent": 2}}}, "about_the_shells": "No symmetry was imposed on the runs. The approximate point group has those of the crystal's operations that keep the nearby atoms within 0.07 Å (0.2 Å in a flexible network, if its bonds match), and the main spins and their couplings within 15%, in HSE06 or on a mesh if one was run. Spins and tensors are averaged over it, since the supercell and its k-point often have less symmetry than the defect. Where they split like nuclei by more than that, the group found is too low. A shell is the nuclei of one element that lie about as far from the defect's middle and whose principal values match within about 5% of the largest, by symmetry or by chance. Its values are their mean, and its place, neighbours and axis are those of one of them. Only the defect's own atoms, those with the most spin and the most strongly coupled are given, and none that lies nearly as close to the defect's image in the next cell. The values are for one frozen structure, whose spin can be gathered on fewer atoms than ESR finds. A real centre that hops or tunnels between like distortions shows their average, and one on another of the host's sites may differ.", "approximate_point_group": "C1", "shells": [{"nucleus": "³³S", "count": 1, "role": "the defect's own", "place_Å": "0.95 0.71 -0.54", "from_the_nearest_atom_with_the_most_spin_Å": 2.78, "neighbours": "3 Ga at 2.19 to 2.37 Å", "spin_on_each_atom": {"HSE06": 0.074, "DD-PBE0": 0.074, "r²SCAN": 0.076, "PBEsol": 0.077, "PBEsol on the mesh": 0.076}, "spin_in_its_sphere_in_HSE06": {"s": 0.012, "p": 0.037, "d": 0.003}, "isotropic_a_MHz": {"HSE06": 61.4, "DD-PBE0": 61.8, "r²SCAN": 64.1, "PBEsol": 58.0, "PBEsol on the mesh": 58.3}, "axial_b_MHz": {"HSE06": 5.98, "DD-PBE0": 6.0, "r²SCAN": 6.2, "PBEsol": 6.2, "PBEsol on the mesh": 6.09}, "principal_values_in_HSE06_MHz": [73.4, 55.7, 55.1], "axis_of_b_in_HSE06": "0.92 0.37 -0.15", "quadrupole_coupling_eQVzz/h_MHz": {"HSE06": 6.27, "DD-PBE0": 6.27, "r²SCAN": 6.36, "PBEsol": 6.54, "PBEsol on the mesh": 6.5}, "η_in_HSE06": 0.53}, {"nucleus": "⁶⁹Ga", "count": 1, "role": "the one with the most spin in HSE06", "place_Å": "-1.33 -0.73 -1.21", "neighbours": "3 O at 1.85 to 1.89 Å", "spin_on_each_atom": {"HSE06": 0.399, "DD-PBE0": 0.4, "r²SCAN": 0.386, "PBEsol": 0.333, "PBEsol on the mesh": 0.333}, "spin_in_its_sphere_in_HSE06": {"s": 0.11, "p": 0.099, "d": 0.007}, "isotropic_a_MHz": {"HSE06": 2130, "DD-PBE0": 2140, "r²SCAN": 2155, "PBEsol": 1905, "PBEsol on the mesh": 1901}, "axial_b_MHz": {"HSE06": 63.4, "DD-PBE0": 64.1, "r²SCAN": 62.4, "PBEsol": 52.3, "PBEsol on the mesh": 52.2}, "principal_values_in_HSE06_MHz": [2256, 2067, 2066], "axis_of_b_in_HSE06": "0.33 -0.10 0.94", "quadrupole_coupling_eQVzz/h_MHz": {"HSE06": 17.0, "DD-PBE0": 16.9, "r²SCAN": 16.1, "PBEsol": 19.9, "PBEsol on the mesh": 19.9}, "η_in_HSE06": 0.61}, {"nucleus": "⁶⁹Ga", "count": 1, "place_Å": "-1.34 -2.35 1.81", "from_the_nearest_atom_with_the_most_spin_Å": 3.43, "neighbours": "5 O at 1.90 to 2.05 Å", "spin_on_each_atom": {"HSE06": 0.106, "DD-PBE0": 0.106, "r²SCAN": 0.101, "PBEsol": 0.096, "PBEsol on the mesh": 0.096}, "spin_in_its_sphere_in_HSE06": {"s": 0.011, "p": 0.015, "d": 0.007}, "isotropic_a_MHz": {"HSE06": 207, "DD-PBE0": 203, "r²SCAN": 231, "PBEsol": 257, "PBEsol on the mesh": 258}, "axial_b_MHz": {"HSE06": 13.2, "DD-PBE0": 13.2, "r²SCAN": 13.1, "PBEsol": 12.2, "PBEsol on the mesh": 12.2}, "principal_values_in_HSE06_MHz": [234, 195, 194], "axis_of_b_in_HSE06": "0.15 0.72 -0.68", "quadrupole_coupling_eQVzz/h_MHz": {"HSE06": 27.6, "DD-PBE0": 27.8, "r²SCAN": 26.6, "PBEsol": 26.8, "PBEsol on the mesh": 26.8}, "η_in_HSE06": 0.5}, {"nucleus": "⁶⁹Ga", "count": 1, "place_Å": "1.81 2.41 -1.95", "from_the_nearest_atom_with_the_most_spin_Å": 4.5, "neighbours": "5 O at 1.93 to 2.09 Å and 1 S at 2.37 Å", "spin_on_each_atom": {"HSE06": 0.017, "DD-PBE0": 0.017, "r²SCAN": 0.018, "PBEsol": 0.017, "PBEsol on the mesh": 0.018}, "spin_in_its_sphere_in_HSE06": {"s": 0.006, "p": 0.005, "d": 0.002}, "isotropic_a_MHz": {"HSE06": 119, "DD-PBE0": 117, "r²SCAN": 133, "PBEsol": 145, "PBEsol on the mesh": 148}, "axial_b_MHz": {"HSE06": 4.01, "DD-PBE0": 4.04, "r²SCAN": 4.22, "PBEsol": 3.84, "PBEsol on the mesh": 3.84}, "principal_values_in_HSE06_MHz": [127, 115, 114], "axis_of_b_in_HSE06": "0.17 0.76 -0.63", "quadrupole_coupling_eQVzz/h_MHz": {"HSE06": 6.71, "DD-PBE0": 6.77, "r²SCAN": 6.41, "PBEsol": 6.2, "PBEsol on the mesh": 6.22}, "η_in_HSE06": 0.77}, {"nucleus": "⁶⁹Ga", "count": 1, "place_Å": "-1.37 0.97 1.90", "from_the_nearest_atom_with_the_most_spin_Å": 3.54, "neighbours": "5 O at 1.90 to 2.02 Å", "spin_on_each_atom": {"HSE06": 0.058, "DD-PBE0": 0.058, "r²SCAN": 0.054, "PBEsol": 0.055, "PBEsol on the mesh": 0.056}, "spin_in_its_sphere_in_HSE06": {"s": 0.005, "p": 0.007, "d": 0.004}, "isotropic_a_MHz": {"HSE06": 102, "DD-PBE0": 98.6, "r²SCAN": 116, "PBEsol": 147, "PBEsol on the mesh": 147}, "axial_b_MHz": {"HSE06": 6.53, "DD-PBE0": 6.53, "r²SCAN": 6.31, "PBEsol": 6.52, "PBEsol on the mesh": 6.56}, "principal_values_in_HSE06_MHz": [115, 95.3, 95.1], "axis_of_b_in_HSE06": "-0.21 0.72 0.66", "quadrupole_coupling_eQVzz/h_MHz": {"HSE06": 27.8, "DD-PBE0": 27.9, "r²SCAN": 26.9, "PBEsol": 26.3, "PBEsol on the mesh": 26.3}, "η_in_HSE06": 0.1}, {"nucleus": "¹⁷O", "count": 1, "place_Å": "-2.39 -2.22 -1.52", "from_the_nearest_atom_with_the_most_spin_Å": 1.86, "neighbours": "3 Ga at 1.84 to 1.95 Å", "spin_on_each_atom": {"HSE06": 0.068, "DD-PBE0": 0.068, "r²SCAN": 0.069, "PBEsol": 0.067, "PBEsol on the mesh": 0.068}, "spin_in_its_sphere_in_HSE06": {"s": 0.007, "p": 0.052}, "isotropic_a_MHz": {"HSE06": -57.1, "DD-PBE0": -57.4, "r²SCAN": -58.1, "PBEsol": -51.9, "PBEsol on the mesh": -51.4}, "core's_part_of_a_in_HSE06_MHz": 8.08, "axial_b_MHz": {"HSE06": -10.9, "DD-PBE0": -11.0, "r²SCAN": -11.2, "PBEsol": -10.1, "PBEsol on the mesh": -10.3}, "principal_values_in_HSE06_MHz": [-78.9, -46.5, -45.9], "axis_of_b_in_HSE06": "0.52 0.52 0.67", "quadrupole_coupling_eQVzz/h_MHz": {"HSE06": 6.71, "DD-PBE0": 6.69, "r²SCAN": 6.55, "PBEsol": 6.6, "PBEsol on the mesh": 6.61}, "η_in_HSE06": 0.15}, {"nucleus": "¹⁷O", "count": 1, "place_Å": "-2.37 0.78 -1.50", "from_the_nearest_atom_with_the_most_spin_Å": 1.85, "neighbours": "3 Ga at 1.84 to 1.95 Å", "spin_on_each_atom": {"HSE06": 0.042, "DD-PBE0": 0.042, "r²SCAN": 0.043, "PBEsol": 0.042, "PBEsol on the mesh": 0.043}, "spin_in_its_sphere_in_HSE06": {"s": 0.004, "p": 0.032}, "isotropic_a_MHz": {"HSE06": -31.0, "DD-PBE0": -31.2, "r²SCAN": -31.6, "PBEsol": -28.4, "PBEsol on the mesh": -27.9}, "core's_part_of_a_in_HSE06_MHz": 5.12, "axial_b_MHz": {"HSE06": -6.92, "DD-PBE0": -6.98, "r²SCAN": -7.11, "PBEsol": -6.5, "PBEsol on the mesh": -6.65}, "principal_values_in_HSE06_MHz": [-44.8, -24.2, -23.9], "axis_of_b_in_HSE06": "0.41 -0.60 0.69", "quadrupole_coupling_eQVzz/h_MHz": {"HSE06": 6.65, "DD-PBE0": 6.63, "r²SCAN": 6.47, "PBEsol": 6.52, "PBEsol on the mesh": 6.53}, "η_in_HSE06": 0.12}, {"nucleus": "¹⁷O", "count": 1, "place_Å": "-1.50 -0.70 3.02", "from_the_nearest_atom_with_the_most_spin_Å": 4.23, "neighbours": "4 Ga at 1.92 to 2.08 Å", "spin_on_each_atom": {"HSE06": 0.024, "DD-PBE0": 0.024, "r²SCAN": 0.025, "PBEsol": 0.025, "PBEsol on the mesh": 0.025}, "spin_in_its_sphere_in_HSE06": {"s": 0.003, "p": 0.014}, "isotropic_a_MHz": {"HSE06": -29.7, "DD-PBE0": -29.5, "r²SCAN": -30.7, "PBEsol": -34.0, "PBEsol on the mesh": -35.0}, "core's_part_of_a_in_HSE06_MHz": 1.89, "axial_b_MHz": {"HSE06": -3.21, "DD-PBE0": -3.26, "r²SCAN": -3.41, "PBEsol": -3.07, "PBEsol on the mesh": -2.93}, "principal_values_in_HSE06_MHz": [-36.2, -26.8, -26.3], "axis_of_b_in_HSE06": "0.02 0.06 1.00", "quadrupole_coupling_eQVzz/h_MHz": {"HSE06": -2.68, "DD-PBE0": -2.68, "r²SCAN": -2.65, "PBEsol": -2.57, "PBEsol on the mesh": -2.58}, "η_in_HSE06": 0.78}], "agreement_between_methods": {"about": "Each is against HSE06. The overlap is 1 − Σ|s − s′|/Σ(|s| + |s′|) over all atoms, and is 1 where their spins are the same. The counts and the mean are over the shells above that have a principal value of 5 MHz or more in HSE06, and the mean is of the changes' sizes, in the principal value whose axis lies nearest to that of HSE06's largest. DD-PBE0 has nearly HSE06's share of exact exchange in this host, so their agreement is little test.", "DD-PBE0": {"overlap_of_the_atoms'_spins": 1.0, "shells_with_the_same_sign_of_a": "8 of 8", "same_strongest_shell": true, "mean_change_in_the_largest_principal_value_percent": 1}, "r²SCAN": {"overlap_of_the_atoms'_spins": 0.98, "shells_with_the_same_sign_of_a": "8 of 8", "same_strongest_shell": true, "mean_change_in_the_largest_principal_value_percent": 6}, "PBEsol": {"overlap_of_the_atoms'_spins": 0.92, "shells_with_the_same_sign_of_a": "8 of 8", "same_strongest_shell": true, "mean_change_in_the_largest_principal_value_percent": 15}}, "host_crystal": {"space_group": "C2/m", "primitive_cell_Å": ["0.0000 3.0398 0.0000", "-1.3888 0.0000 5.6410", "6.1283 -1.5199 0.0022"], "supercell_matrix": [[-2, -2, -1], [-4, 1, 0], [1, -1, -2]], "nearest_image_Å": 12.6}, "run_times": ["a rough start in PBEsol or PBEsol+U, an HSE06 relaxation, and the couplings in HSE06 and then in the three other methods, and in PBEsol on a mesh, in VASP (169 atoms): 10,463 s on 32 vCPUs (AMD EPYC)."]}